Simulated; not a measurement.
{"formula": "Ba2PdAg", "space_group": "P4/mmm", "property": "relaxed structure and formation energy", "method": {"name": "r²SCAN", "program": "dft", "known_error": "On alloys and other crystals with few anions or none in our tests, it missed measured formation enthalpies by 0.05 eV per atom and volumes by 1.5% on average. Its competing phases and elements may have used any of our builds. Put on one zero, their energies agreed within 0.13 meV per atom in nine of ten, but about one magnetic run in fifty ended in another state."}, "notes": ["A learned potential took the relaxation's first steps, and DFT finished it. No distortion of lower symmetry was looked for, except any that an order of spins or orbitals brings, so the crystal may be unstable against one.", "The hull is built from a list of measured and predicted phases of these elements, in the same method. Most of those were relaxed by a learned potential and then loosely by DFT, which in a few left the potential's cell as it was.", "In our tests the cohesive energies of 22 transition metals missed by 0.4 eV per atom on average, and a compound carries its elements' errors in proportion.", "The states at the Fermi level are averaged over about 0.1 eV.", "The formation energy is relative to bcc Ba, fcc Pd (ferromagnetic in r²SCAN, unlike the real metal; the moments lower that metal by about 10 meV per Pd atom) and fcc Ag."], "values": {"formation_energy_eV_per_atom": -0.393, "energy_above_hull_meV_per_atom": 35, "cohesive_energy_eV_per_atom": 3.15, "band_gap_eV": 0.0, "states_at_fermi_level_per_eV_per_atom": 0.54, "unenhanced_sommerfeld_coefficient_mJ_per_K2_per_mol_of_atoms": 1.28, "density_g_per_cm3": 6.51, "volume_Å3_per_atom": 31.17, "magnetic_order": "none", "dimensions_of_bonding": 3, "is_polar": false, "nearest_neighbours_Å": {"Ba–Pd": 3.36, "Ba–Ag": 3.52}, "neighbours": {"Ba": "4 Pd at 3.36 Å, 4 Ag at 3.52 Å and 5 Ba (1 at 3.71 and 4 at 3.95 Å)", "Pd": "8 Ba at 3.36 Å [cube]", "Ag": "8 Ba at 3.52 Å"}, "shortest_distances_of_other_pairs_Å": {"Pd–Pd": 3.95, "Ag–Ag": 3.95, "Pd–Ag": 3.99}, "lowest_mixture_of_other_formulas": [{"formula": "BaAg", "space_group": "Pnma", "share_of_atoms": 0.5, "formation_energy_eV_per_atom": -0.267, "structure_is_from": "the Materials Project"}, {"formula": "BaPd", "space_group": "P6_3/mmc", "share_of_atoms": 0.5, "formation_energy_eV_per_atom": -0.589, "structure_is_from": "the Materials Project"}], "energy_above_that_mixture_meV_per_atom": 35}, "structure": {"cell": {"a": 3.953, "c": 7.98}, "sites": [["Ba", "2g", 0, 0, 0.2326], ["Pd", "1c", 0.5, 0.5, 0], ["Ag", "1d", 0.5, 0.5, 0.5]], "relaxed_in": "r²SCAN", "before_relaxation": {"source": "a calculated one from the Alexandria database", "space_group": "P4/mmm", "cell": {"a": 3.985, "c": 8.147}, "sites": [["Ba", "2g", 0, 0, 0.2327], ["Pd", "1c", 0.5, 0.5, 0], ["Ag", "1d", 0.5, 0.5, 0.5]]}}, "notes_on_the_results": {"notes": ["Another structure of this formula, one from OQMD in space group P2_1/m, lies 33 meV per atom below the crystal. That structure has a formation energy of −0.426 eV per atom and 33.3 Å³ per atom, and is listed with 8 atoms in its primitive cell. On its own mesh of k-points, that structure's gap is zero in r²SCAN.", "The relaxed crystal is itself among the listed phases, one built by analogy with a form of Mg₂PdAg.", "No lower state came from starting with parallel or opposed spins."]}, "run_times": {"relaxation_and_ground_state": ["The learned potential PET-MAD, first guess at the structure, which DFT may not use (4 atoms): 13 s on 4 vCPUs (Intel Xeon).", "r²SCAN single point, 11 runs: from 6 s (4 atoms, 294 k-points, light settings) to 26 s (8 atoms, 196 k-points, spin-polarised, light settings) on 4 vCPUs (Intel Xeon), summing to 2.6 min.", "r²SCAN relaxation (4 atoms, 294 k-points, 4 steps): 12 s on 4 vCPUs (Intel Xeon).", "r²SCAN relaxation (4 atoms, 1,690 k-points, 5 steps): 17 s on 16 vCPUs (Intel Xeon).", "r²SCAN single point with band energies (4 atoms, 384 k-points, bands at 178 k-points): 16 s on 4 vCPUs (Intel Xeon).", "Together these used 18 vCPU-minutes."]}}